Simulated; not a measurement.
{"formula": "PdGeSeS2", "space_group": "C2/m", "property": "lattice thermal conductivity", "of": {"temperature_K": 600}, "method": {"name": "the phonons' Boltzmann equation with three-phonon, four-phonon and isotope scattering, and wave-like tunnelling between branches, on forces from r²SCAN+rVV10", "program": "The DFT code, phono3py 4.13 and FourPhonon 1.3, with our own scripts for the force constants", "known_error": "In our test of r²SCAN+rVV10 near 300 K on 14 crystals of layers or chains, and none of molecules, it was typically a factor of 1.4 from the measured value, and mostly too high."}, "notes": ["Se and S are ordered here on sites with like surroundings, over which a real sample may mix them at random. The conductivity is the ordered model's. Scattering by disorder is left out, so the disordered alloy's may be several times lower, above all where it mixes unlike masses.", "The conductivity is a mean over directions, for the perfect lattice as it is at 0 K, whether or not that survives to this temperature.", "The force constants were fitted to the forces in 142 randomly displaced supercells, with Born charges found by perturbation theory with r²SCAN.", "Across weak bonds the value is the least sure: in three layered crystals, other random supercells moved it by 11 to 24%, and the ratio of the best direction to the worst by up to 37%.", "The strongest bonds set the cubic forces' share, which says little of a loosely held atom.", "The carriers' medians are weighted by the heat that each mode carries, and that of the free path needn't be the product of the other two. These medians follow whichever modes still carry the heat, so more scattering can raise them.", "The carriers' speed along a direction is only its part that way, and the figures that name no direction are of the mean.", "Branches are counted from the lowest at each wavevector.", "The phonons' mesh has 1,190 wavevectors, and a listed mode's share of the heat is that of all its equivalent wavevectors together. The modes nearest Γ also stand for the longer waves that the mesh misses, so their shares, and those of the lowest frequencies, depend on the mesh. The four-phonon rates are sampled at random, so the lifetime and share of a mode that is scattered mostly that way can be far off.", "Tunnelling between branches is in the conductivity, and is left out of the shares of the heat and of the medians.", "The grains' walls are taken to scatter every phonon. The values by axis within one grain include tunnelling.", "An element's sites are numbered in the order in which the structure lists them.", "Wavevectors q are in the reciprocal axes of the conventional cell.", "The remaining notes are on the crystal's structure and ground state.", "The gap in r²SCAN+rVV10 is typically 20 to 30% too narrow, by our tests."], "structure": {"cell": {"a": 14.324, "b": 3.502, "c": 9.364, "beta": 107.33}, "sites": [["Pd", "4i", 0.1174, 0, 0.4823], ["Ge", "4i", 0.4152, 0, 0.1904], ["Se", "4i", 0.4118, 0, 0.7071], ["S", "4i", 0.1294, 0, 0.9646], ["S", "4i", 0.3251, 0, 0.3476]], "relaxed_in": "r²SCAN+rVV10", "starting_structure": "a calculated one from the Open Quantum Materials Database"}, "values": {"conductivity_W_per_m_K": 5.6, "conductivity_by_axis_W_per_m_K": {"a": 0.83, "b": 15, "c": 0.76}, "principal_conductivities_W_per_m_K": [0.74, 0.83, 15], "isotopically_pure_conductivity_W_per_m_K": 5.7, "conductivity_in_100_nm_grains_W_per_m_K": 4.2, "conductivity_by_axis_within_one_100_nm_grain_W_per_m_K": {"a": 0.61, "b": 12, "c": 0.56}, "frequency_below_which_heat_is_carried_in_100_nm_grains_cm-1": {"50%": 67, "90%": 134}, "percent_of_heat_by_the_lowest_three_branches_in_100_nm_grains": 44, "lattice_thermal_diffusivity_mm2_per_s": 3.1, "isochoric_heat_capacity_MJ_per_m3_K": 1.8, "heat_carriers": {"median_free_path_nm": 23, "median_speed_km_per_s": 2.3, "median_lifetime_ps": 8.2, "percent_of_heat_capacity_that_carries_half_the_heat": 4.2}, "heat_carriers_along_the_best_direction": {"median_speed_km_per_s": 2.4, "median_lifetime_ps": 7.8, "percent_of_heat_capacity_that_carries_half_the_heat": 3.8}, "heat_carriers_along_the_worst_direction": {"median_speed_km_per_s": 1.0, "median_lifetime_ps": 18, "percent_of_heat_capacity_that_carries_half_the_heat": 0.25}, "frequency_below_which_heat_is_carried_cm-1": {"50%": 64, "90%": 131}, "percent_of_heat_by_frequency_cm-1": {"0 to 20": 9, "20 to 40": 22, "40 to 60": 15, "60 to 80": 21, "80 to 100": 13, "100 to 120": 9, "120 to 140": 4, "140 to 160": 3, "over 160": 4}, "percent_of_heat_by_branch": {"1": 13, "2": 22, "3": 16, "4": 8, "5": 6, "6": 7, "7 to 30": 28}, "modes_that_carry_the_most_heat": [{"branch": 3, "at": "q = (1/5, 1/17, 0)", "equivalent_wavevectors": 4, "frequency_cm-1": 30, "speed_km_per_s": 4.7, "lifetime_ps": 29, "percent_of_heat": 1.5}, {"branch": 3, "at": "q = (0, 1/17, 0)", "equivalent_wavevectors": 2, "frequency_cm-1": 29, "speed_km_per_s": 4.9, "lifetime_ps": 36, "percent_of_heat": 1.3}, {"branch": 3, "at": "q = (1/5, 1/17, −1/7)", "equivalent_wavevectors": 4, "frequency_cm-1": 31, "speed_km_per_s": 4.5, "lifetime_ps": 21, "percent_of_heat": 1.0}, {"branch": 3, "at": "q = (0, 1/17, 1/7)", "equivalent_wavevectors": 4, "frequency_cm-1": 32, "speed_km_per_s": 4.4, "lifetime_ps": 16, "percent_of_heat": 0.7}, {"branch": 2, "at": "q = (0, 1/17, 0)", "equivalent_wavevectors": 2, "frequency_cm-1": 13, "speed_km_per_s": 2.7, "lifetime_ps": 53, "percent_of_heat": 0.6}, {"branch": 3, "at": "q = (2/5, 1/17, −1/7)", "equivalent_wavevectors": 4, "frequency_cm-1": 32, "speed_km_per_s": 4.0, "lifetime_ps": 18, "percent_of_heat": 0.5}, {"branch": 3, "at": "q = (1/5, 1/17, 1/7)", "equivalent_wavevectors": 4, "frequency_cm-1": 34, "speed_km_per_s": 4.0, "lifetime_ps": 14, "percent_of_heat": 0.4}, {"branch": 2, "at": "q = (1/5, 0, 0)", "equivalent_wavevectors": 2, "frequency_cm-1": 7, "speed_km_per_s": 1.5, "lifetime_ps": 150, "percent_of_heat": 0.4}], "heat_capacity_weighted_anharmonic_linewidth_percent_of_frequency": 1.9, "that_linewidth_without_four_phonon_scattering_percent": 0.9, "cubic_forces_at_classical_thermal_displacements_percent_of_harmonic": 24, "four_phonon_percent_of_heat_carrying_phonons_scattering": 19, "tunnelling_percent_of_conductivity": 2}, "ground_state": {"method": "r²SCAN+rVV10", "program": "dft", "energy_above_hull_meV_per_atom": 2, "magnetic_order": "none"}, "notes_on_the_results": {"notes": ["The direction of the lowest principal value lies 10° from the normal to a and b.", "The conductivity would be 40% higher without four-phonon scattering, and 22% lower in the relaxation-time approximation. The rise without four-phonon scattering is more than those collisions' share suggests, partly since it rests on modes with little other scattering, which are sampled coarsely.", "Our own correction for the longest sound waves, which phono3py's mesh samples poorly, gives 4% of the conductivity.", "By the fitted force constants, the lowest optical mode at Γ is 42 cm⁻¹, moving the atoms mostly along a, with 41% of its kinetic energy on Se, 40% on Ge and 18% on S (14% on S2); and the lowest mode of the waves that double the cell, at q = (0, 0, 1/2), is 13 cm⁻¹, moving the atoms mostly along a, with 34% of its kinetic energy on Ge, 31% on S (21% on S1) and 29% on Se. Under 40 cm⁻¹ the fit can be off by tens of cm⁻¹, and can hide a weak instability. A mode can be low because its atoms are heavy, so these shares needn't show which atom is held most loosely.", "A separate calculation of its harmonic spectrum, by frozen waves, found no imaginary mode at its own wavevectors."]}, "run_times": {"this_property": ["Drawing of randomly displaced supercells: 1 s on 4 vCPUs (AMD EPYC).", "r²SCAN+rVV10 single point, 128 runs: from 8 s (30 atoms, 10 k-points) to 37 s (50 atoms, 24 k-points) on 16 vCPUs, summing to 32 min.", "r²SCAN+rVV10 single point, 18 runs (30 atoms, 2×2×2 k-mesh): 15 to 25 s each on 4 vCPUs (AMD EPYC), summing to 6.7 min.", "r²SCAN DFPT permittivity and Born charges with their ground state (10 atoms, 60 k-points, further k-points of its own for the field's response): 25 s on 16 vCPUs (AMD EPYC).", "phono3py and FourPhonon, phonon Boltzmann transport with three-phonon scattering and randomly sampled four-phonon processes, after a fit of force constants to given forces (10 atoms, 1,190 three-phonon q-points): 8.0 min on 16 vCPUs (AMD EPYC).", "Together these used 11 vCPU-hours."]}}